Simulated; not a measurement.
{"formula": "Co2CuGa3", "space_group": "P4/mmm", "property": "plasma frequency and Fermi velocity", "method": {"name": "r²SCAN", "program": "The DFT code and BoltzTraP2 26.3.1", "known_error": "In our tests on 28 metals, its plasma frequencies missed the measured ones by 13% in the median and were mostly too high, most of all in the magnets Fe and FeSn, at 1.7 and 2.6 times the measured."}, "notes": ["BoltzTraP2 interpolated the bands from 270 irreducible k-points. The sums over the Fermi surface are at 300 K, without spin–orbit coupling. The plasma frequency is Drude's, unscreened. All electrons are taken to have one mean free path λ, which isn't calculated. Correlations that make electrons heavier are left out.", "These are the figures of the magnetic order that is given, and can change much with that order.", "The remaining notes are on the crystal's structure and ground state.", "r²SCAN puts the magnetic metals Cr, Fe and Co too low in energy beside many of their compounds, so one that has been made can seem unstable, most of all where that element is among its competing phases.", "r²SCAN can give a metal moments that are too large, or that the real one lacks, and can choose the wrong order."], "caution": "The crystal's structure or ground state is in some doubt; see the notes after the results.", "values": {"plasma_frequency_eV": 4.55, "rms_fermi_velocity_1e5_m_per_s": 5.61, "resistivity_times_mean_free_path_1e-16_ohm_m2": 13.6, "lowest_plasma_frequency_eV": 3.58, "highest_plasma_frequency_eV": 4.96, "resistivity_times_mean_free_path_along_best_axis_1e-16_ohm_m2": 11.3, "resistivity_times_mean_free_path_along_worst_axis_1e-16_ohm_m2": 22.6}, "structure": {"cell": {"a": 2.871, "c": 8.846}, "sites": [["Co", "2g", 0, 0, 0.3379], ["Cu", "1a", 0, 0, 0], ["Ga", "1d", 0.5, 0.5, 0.5], ["Ga", "2h", 0.5, 0.5, 0.1801]], "relaxed_in": "r²SCAN", "starting_structure": "a calculated one from the Alexandria database"}, "ground_state": {"method": "r²SCAN", "program": "dft", "energy_above_hull_meV_per_atom": 58, "magnetic_order": "antiferromagnetic"}, "notes_on_the_results": {"notes": ["The plasma frequency is 4.96 eV in the ab plane and 3.58 along c, with a root mean square of 4.55. On their own k-mesh, these sums have 0.31 states per eV and atom at the Fermi level.", "The resistivity times λ is 11.3 × 10⁻¹⁶ Ω m² in the ab plane and 22.6 along c, with a harmonic mean of 13.6.", "The remaining notes are on the crystal's structure and ground state.", "Against the structure on which the magnetic orders were first compared, the lowest one's relaxation strains the crystal by up to 3.4% and shifts atoms by up to 0.04 Å."]}, "run_times": {"this_property": ["r²SCAN single point with band energies (6 atoms, 1,152 k-points, bands at 110 k-points, spin-polarised): 30 s on 4 vCPUs (AMD EPYC).", "r²SCAN single point with band energies, 2 runs (6 atoms, 1,152 k-points, spin-polarised): 19 s (bands at 270 k-points) and 24 s (bands at 320 k-points) on 16 vCPUs (AMD EPYC).", "BoltzTraP2, band interpolation and Boltzmann transport, 2 runs (6 atoms, 8 bands): 8 s (110 irreducible k-points) and 9 s (270 irreducible k-points) on 4 vCPUs (AMD EPYC).", "Together these used 15 vCPU-minutes."]}}